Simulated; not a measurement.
{"formula": "Rb2Cu2PdBr6", "space_group": "C2/m", "property": "orbital make-up of the electronic states", "method": {"name": "r²SCAN+rVV10, with Löwdin's projections of the states", "program": "our DFT code", "known_error": "In our tests on 61 crystals, our DFT code and VASP agreed within 0.05 eV on a centre and 1 point on a share nine times in ten, but another choice of orbitals often changes a share by 10 to 60% of itself, and typically moves a centre by 0.1 eV, or by 0.3 for an early metal's d and 0.7 for a metal's p."}, "notes": ["Our DFT code projects the states on free atoms' orbitals, made orthogonal by Löwdin's method, and our own script averages over energy, so counts and shares are approximate.", "A shell's centre is the mean energy of the middle 80% of its filled states, over all its element's atoms, and its marks are the means around their 10% and 90% points. Its count includes its share of the bonds, so a formally empty shell has one too.", "Energies are from the valence-band top, and states are counted down to −12 eV, or −17 for Rb 4p and Br 4p. A shell may have gaps between its marks, so its centre is a mean and needn't be a level. Weight in a distant band can pull a mark far out, and the centre too.", "The shares of the highest filled and the lowest empty state are means over any states that are degenerate with them. Those within 0.3 eV can differ, since a flatter band nearby can outweigh that state.", "The rest of the states lies in shells that aren't named, such as most elements' outer s, or in no orbital, as between the atoms. Most metals' empty p shells aren't projected on, so their neighbours' counts and shares take in part of that weight.", "These states are calculated without spin–orbit coupling, which would split Br 4p and Rb 4p.", "The remaining notes are on the crystal's structure and ground state.", "r²SCAN binds monovalent Cu in halides too weakly against divalent Cu and the metal, by 0.3 to 0.5 eV for each Cu atom in our tests against measurement. So it makes the real CuCl, CuBr and CuI unstable, and halides with less Cu too stable.", "r²SCAN+rVV10 puts Cu's and Ag's filled d levels too high, so such a compound's gap is typically 1 to 2 eV too narrow, and can close."], "structure": {"cell": {"a": 14.346, "b": 7.2, "c": 6.079, "beta": 97.58}, "sites": [["Rb", "4i", 0.1993, 0, 0.7225], ["Cu", "4i", 0.4776, 0, 0.2737], ["Pd", "2a", 0, 0, 0], ["Br", "4i", 0.3144, 0, 0.2509], ["Br", "8j", 0.0758, 0.2375, 0.254]], "relaxed_in": "r²SCAN+rVV10", "starting_structure": "a calculated one from the Alexandria database"}, "values": {"filled_shells": {"Rb 4p": {"electrons_per_atom": 6.0, "centre_eV": -10.61, "lower_mark_eV": -10.7, "upper_mark_eV": -10.6}, "Cu 3d": {"electrons_per_atom": 9.8, "centre_eV": -1.06, "lower_mark_eV": -2.9, "upper_mark_eV": -0.3}, "Pd 4d": {"electrons_per_atom": 9.0, "centre_eV": -2.54, "lower_mark_eV": -5.1, "upper_mark_eV": -1.3}, "Br 4p": {"electrons_per_atom": 5.5, "centre_eV": -3.08, "lower_mark_eV": -5.0, "upper_mark_eV": -1.0}}, "shares_within_0.3_eV_of_the_valence_band_top_percent": {"Cu 3d": 63, "Br 4p": 32, "Pd 4d": 3, "the rest": 2}, "shares_within_0.3_eV_of_the_conduction_band_bottom_percent": {"Br 4p": 48, "Pd 4d": 36, "Cu 3d": 9, "the rest": 7}, "shares_of_the_highest_filled_state_percent": {"Cu 3d": 62, "Br 4p": 36, "the rest": 2}, "shares_of_the_lowest_empty_state_percent": {"Br 4p": 48, "Pd 4d": 36, "Cu 3d": 8, "the rest": 8}}, "ground_state": {"method": "r²SCAN+rVV10", "program": "our DFT code", "energy_above_hull_meV_per_atom": 16, "magnetic_order": "none"}, "notes_on_the_results": {"notes": ["The highest energy at which Rb 4p holds most of the states is −10.54 eV, and the next band begins 4.50 eV above that."]}, "run_times": {"this_property": ["Our DFT code, r²SCAN+rVV10 single point with density of states (11 atoms, 5×5×5 k-mesh, 9×9×9 k-mesh for the density of states): 63 s on 16 vCPUs (Intel Xeon)."]}}